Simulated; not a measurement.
{"formula": "Mn3Si2Te6", "space_group": "P-31c", "property": "orbital make-up of the electronic states", "method": {"name": "r²SCAN+rVV10, with Löwdin's projections of the states", "program": "our DFT code", "known_error": "In our tests on 61 crystals, our DFT code and VASP agreed within 0.05 eV on a centre and 1 point on a share nine times in ten, but another choice of orbitals often changes a share by 10 to 60% of itself, and typically moves a centre by 0.1 eV, or by 0.3 for an early metal's d and 0.7 for a metal's p."}, "notes": ["Our DFT code projects the states on free atoms' orbitals, made orthogonal by Löwdin's method, and our own script averages over energy, so counts and shares are approximate.", "A shell's centre is the mean energy of the middle 80% of its filled states, over all its element's atoms, and its marks are the means around their 10% and 90% points. Its count includes its share of the bonds, so a formally empty shell has one too.", "Energies are from the valence-band top, and states are counted down to −12 eV, or −17 for Si 3p, Te 5s and Te 5p. A shell may have gaps between its marks, so its centre is a mean and needn't be a level. Weight in a distant band can pull a mark far out, and the centre too.", "The shares of the highest filled and the lowest empty state are means over any states that are degenerate with them. Those within 0.3 eV can differ, since a flatter band nearby can outweigh that state.", "The rest of the states lies in shells that aren't named, such as most elements' outer s, or in no orbital, as between the atoms. Most metals' empty p shells aren't projected on, so their neighbours' counts and shares take in part of that weight.", "These states are calculated without spin–orbit coupling, which would split Te 5p.", "The remaining notes are on the crystal's structure and ground state.", "Without a U, the gap in r²SCAN+rVV10 of a compound with moments on an open d shell can be several times too narrow.", "With spin–orbit coupling a gap in r²SCAN+rVV10 is usually too narrow, so it needn't be nearer the real one than the gap without.", "r²SCAN+rVV10 can choose the wrong magnetic order, or give one to a crystal that really has none."], "caution": "The crystal's structure or ground state is in some doubt; see the notes after the results.", "values": {"filled_shells": {"Mn 3d": {"electrons_per_atom": 5.4, "centre_eV": -3.53, "lower_mark_eV": -4.4, "upper_mark_eV": -1.7}, "Si 3p": {"electrons_per_atom": 2.6, "centre_eV": null, "lower_mark_eV": null, "upper_mark_eV": -2.0}, "Te 5s": {"electrons_per_atom": 1.8, "centre_eV": -11.44, "lower_mark_eV": -12.6, "upper_mark_eV": -6.8}, "Te 5p": {"electrons_per_atom": 4.6, "centre_eV": -2.98, "lower_mark_eV": -5.5, "upper_mark_eV": -0.9}}, "shares_within_0.3_eV_of_the_valence_band_top_percent": {"Te 5p": 76, "Mn 3d": 17, "Si 3p": 2, "Te 5s": 1, "the rest": 4}, "shares_within_0.3_eV_of_the_conduction_band_bottom_percent": {"Mn 3d": 48, "Te 5p": 16, "Si 3p": 14, "Te 5s": 2, "the rest": 21}, "shares_of_the_highest_filled_state_percent": {"Te 5p": 81, "Mn 3d": 15, "Te 5s": 1, "the rest": 3}, "shares_of_the_lowest_empty_state_percent": {"Mn 3d": 42, "Te 5p": 18, "Si 3p": 17, "Te 5s": 1, "the rest": 22}, "other_spins_edge_below_the_valence_band_top_eV": 0.59, "other_spins_edge_above_the_conduction_band_bottom_eV": 0.16, "top_and_bottom_have_opposite_spins": true}, "structure": {"cell": {"a": 7.026, "c": 14.075}, "sites": [["Mn", "2c", "1/3", "2/3", 0.25], ["Mn", "4f", "1/3", "2/3", 0.0018], ["Si", "4e", 0, 0, 0.0824], ["Te", "12i", 0.0024, 0.347, 0.6281]], "relaxed_in": "r²SCAN+rVV10", "starting_structure": "a calculated one from the Open Quantum Materials Database"}, "ground_state": {"method": "r²SCAN+rVV10", "program": "our DFT code", "energy_above_hull_meV_per_atom": 3, "magnetic_order": "ferrimagnetic"}, "notes_on_the_results": {"notes": ["Part of Si 3p lies far down, among the s bands, which pull its lower mark down to −11.6 eV, and can pull its centre too, which comes out at −5.20 eV, so neither is given as a value.", "The remaining notes are on the crystal's structure and ground state.", "In rougher runs, whose k-points may differ, another magnetic order has nearly the lowest one's energy, and a gap in r²SCAN+rVV10 that is about 0.4 eV wider.", "The ground state's band edges weren't searched for again with spin–orbit coupling, so its gap with that may be too wide."]}, "run_times": {"this_property": ["Our DFT code, r²SCAN+rVV10 single point with density of states (22 atoms, 75 k-points, 324-point k-mesh for the density of states, spin-polarised): 1.7 min on 16 vCPUs (AMD EPYC)."]}}